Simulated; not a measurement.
{"formula": "C8H20Br4N2Pb", "space_group": "P2_1/c", "property": "spin–orbit splittings at the band edges", "method": {"name": "r²SCAN with spin–orbit coupling", "program": "dft", "known_error": "In our tests on 11 semiconductors with no atom heavier than tellurium, r²SCAN's split-off energies were typically 5% under the measured ones (in Carrier and Wei, arXiv:cond-mat/0403409), while its gaps are usually too narrow, and its spin splittings have had only one test against measurement (Sakano et al., arXiv:1205.3005)."}, "notes": ["The bands, and so the gap, were made self-consistent with spin–orbit coupling, with no atom moved.", "The crystal has an inversion, which with time reversal keeps every level twofold, so no band's spins are split.", "Coordinates of k are in the reciprocal axes of the conventional cell.", "The remaining notes are on the crystal's structure and ground state.", "Without spin–orbit coupling, the gap in r²SCAN+rVV10 of a halide of Tl or Pb is typically about 10% too narrow.", "With spin–orbit coupling a gap in r²SCAN+rVV10 is usually too narrow, so it needn't be nearer the real one than the gap without."], "values": {"r²SCAN_gap_without_the_coupling_eV": 2.91, "r²SCAN_gap_with_the_coupling_eV": 2.0, "valence_top_at": "zone-boundary point k = (0.5, 0, 0)", "conduction_bottom_at": "zone-boundary point k = (0.5, 0, 0)", "valence_spin_splitting_meV": 0, "valence_spin_splitting_coefficient_α_eV_Å": 0, "conduction_spin_splitting_meV": 0, "conduction_spin_splitting_coefficient_α_eV_Å": 0}, "structure": {"cell": {"a": 11.909, "b": 8.15, "c": 8.235, "beta": 96.5}, "sites": [["N", "4e", 0.2035, 0.0803, 0.6221], ["H", "4e", 0.1184, 0.0579, 0.6119], ["H", "4e", 0.2158, 0.1973, 0.5783], ["H", "4e", 0.206, 0.5749, 0.9196], ["H", "4e", 0.2315, 0.0781, 0.7459], ["H", "4e", 0.2678, 0.6576, 0.1072], ["H", "4e", 0.3617, 0.1141, 0.4052], ["H", "4e", 0.3788, 0.6666, 0.7982], ["H", "4e", 0.4131, 0.1747, 0.6997], ["H", "4e", 0.4455, 0.7328, 0.9889], ["H", "4e", 0.4645, 0.5267, 0.2328], ["Pb", "2a", 0, 0, 0], ["C", "4e", 0.2613, 0.5475, 0.0313], ["C", "4e", 0.3759, 0.0112, 0.4917], ["C", "4e", 0.4336, 0.6267, 0.9065], ["C", "4e", 0.4523, 0.0719, 0.6415], ["Br", "4e", -0.0028, 0.685, 0.1864], ["Br", "4e", 0.2549, 0.0272, 0.0252]], "relaxed_in": "r²SCAN+rVV10", "starting_structure": "a measured one from the Crystallography Open Database"}, "ground_state": {"method": "r²SCAN+rVV10", "program": "dft", "energy_above_hull_meV_per_atom": 46, "magnetic_order": "none"}, "notes_on_the_results": {"notes": ["Without the coupling, neither edge is a threefold level that lies clear of the other bands, so no split-off energy is given."]}, "run_times": {"this_property": ["r²SCAN single point, 2 runs (70 atoms): 8 s (12 k-points) and 20 s (60 k-points) on 16 vCPUs (AMD EPYC).", "r²SCAN single point with band energies, 2 runs (70 atoms, 12 k-points): 18 s (bands at 29 k-points) and 33 s (bands at 80 k-points) on 16 vCPUs (AMD EPYC).", "r²SCAN+SOC single point with band energies (70 atoms, 12 k-points, with a search for the band edges over many further k-points): 36 s on 16 vCPUs (AMD EPYC).", "Together these used 31 vCPU-minutes."]}}